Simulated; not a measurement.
{"formula": "KSn2Br5", "space_group": "I4/mcm", "property": "orbital make-up of the electronic states", "method": {"name": "r²SCAN+rVV10, with Löwdin's projections of the states", "program": "our DFT code", "known_error": "In our tests on 61 crystals, our DFT code and VASP agreed within 0.05 eV on a centre and 1 point on a share nine times in ten, but another choice of orbitals often changes a share by 10 to 60% of itself, and typically moves a centre by 0.1 eV, or by 0.3 for an early metal's d and 0.7 for a metal's p."}, "notes": ["Our DFT code projects the states on free atoms' orbitals, made orthogonal by Löwdin's method, and our own script averages over energy, so counts and shares are approximate.", "A shell's centre is the mean energy of the middle 80% of its filled states, over all its element's atoms, and its marks are the means around their 10% and 90% points. Its count includes its share of the bonds, so a formally empty shell has one too.", "Energies are from the valence-band top, and states are counted down to −17 eV. A shell may have gaps between its marks, so its centre is a mean and needn't be a level. Weight in a distant band can pull a mark far out, and the centre too.", "The shares of the highest filled and the lowest empty state are means over any states that are degenerate with them. Those within 0.3 eV can differ, since a flatter band nearby can outweigh that state.", "The rest of the states lies in shells that aren't named, such as most elements' outer s, or in no orbital, as between the atoms. Most metals' empty p shells aren't projected on, so their neighbours' counts and shares take in part of that weight.", "These states are calculated without spin–orbit coupling, which would split Br 4p and Sn 5p.", "The remaining notes are on the crystal's structure and ground state.", "The gap of a halide in r²SCAN+rVV10 is typically 25 to 35% too narrow, by our tests."], "structure": {"cell": {"a": 8.284, "c": 14.345}, "sites": [["K", "4a", 0, 0, 0.25], ["Sn", "8h", 0.1746, 0.6746, 0], ["Br", "4c", 0, 0, 0], ["Br", "16l", 0.162, 0.662, 0.3609]], "relaxed_in": "r²SCAN+rVV10", "starting_structure": "a calculated one from the Materials Project"}, "values": {"filled_shells": {"K 3p": {"electrons_per_atom": 6.0, "centre_eV": -12.62, "lower_mark_eV": -12.7, "upper_mark_eV": -12.6}, "Sn 5s": {"electrons_per_atom": 1.9, "centre_eV": -4.82, "lower_mark_eV": -7.1, "upper_mark_eV": -0.3}, "Sn 5p": {"electrons_per_atom": 1.5, "centre_eV": null, "lower_mark_eV": null, "upper_mark_eV": -1.2}, "Br 4p": {"electrons_per_atom": 5.4, "centre_eV": -1.96, "lower_mark_eV": -3.9, "upper_mark_eV": -0.8}}, "shares_within_0.3_eV_of_the_valence_band_top_percent": {"Br 4p": 70, "Sn 5s": 23, "Sn 5p": 6, "the rest": 1}, "shares_within_0.3_eV_of_the_conduction_band_bottom_percent": {"Sn 5p": 91, "Br 4p": 4, "the rest": 4}, "shares_of_the_highest_filled_state_percent": {"Br 4p": 69, "Sn 5s": 25, "Sn 5p": 5, "the rest": 1}, "shares_of_the_lowest_empty_state_percent": {"Sn 5p": 96, "Br 4p": 1, "the rest": 3}}, "ground_state": {"method": "r²SCAN+rVV10", "program": "our DFT code", "energy_above_hull_meV_per_atom": 0, "magnetic_order": "none"}, "notes_on_the_results": {"notes": ["Part of Sn 5p lies far down, among the s bands, which pull its lower mark down to −14.0 eV, and can pull its centre too, which comes out at −3.97 eV, so neither is given as a value.", "The highest energy at which K 3p holds most of the states is −12.58 eV, and the next band begins 5.90 eV above that."]}, "run_times": {"this_property": ["Our DFT code, r²SCAN+rVV10 single point with density of states (16 atoms, 4×4×4 k-mesh, 8×8×8 k-mesh for the density of states): 21 s on 16 vCPUs (AMD EPYC)."]}}